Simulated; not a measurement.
{"formula": "CaAg7Zn5", "space_group": "Imm2", "property": "optical response and colour of a metal", "method": {"name": "r²SCAN", "program": "dft", "known_error": "In our tests on 21 metals, its reflectance near 633 nm missed the measured one by 4 percentage points in the median, but by 19 to 28 in copper, TiN and AuAl₂, and in an earlier test by 38 in VN."}, "notes": ["The spectrum is that of independent particles, without local fields or spin–orbit coupling. The free electrons' damping isn't calculated, but taken as 0.1 eV. The transitions between bands are smeared by 0.1 eV, and their lifetimes, which would smooth peaks and dips, are left out.", "A reflectance is a flat surface's at normal incidence, and the colour is that of its mirror reflection in daylight. They and ε are means over polarisations. The film is free-standing and has that mean ε, and the sunlight is AM1.5G. The sphere is far smaller than the wavelength, and a value for a range is a mean over photon energy.", "r²SCAN puts the filled d bands of Ag too high, so any transitions from them begin too low, in a true metal by some tenths of an eV.", "The lowest plasmon is taken as the first energy at which ε₁ rises through zero with an ε₂ under 2, or under 5 if that zero is sharp. The strongest peak of energy loss can lie far higher."], "values": {"unscreened_plasma_energy_of_free_electrons_eV": 6.14, "least_unscreened_plasma_energy_over_polarisations_eV": 5.94, "polarisation_of_plasmon_and_onset": "none, as they are those of the mean ε", "lowest_plasmon_eV": 7.8, "interband_onset_eV": null, "reflectance_percent": {"450 nm": 76, "550 nm": 79, "633 nm": 82, "650 nm": 82}, "permittivity_at_633_nm": {"ε1": -21, "ε2": 12}, "interband_ε2": {"0.5 eV": 113, "0.75 eV": 61, "1 eV": 38, "1.25 eV": 35, "1.5 eV": 24, "2 eV": 11, "3 eV": 4.2, "5 eV": 4.4}, "plasmonic_quality_−ε1/ε2_at_633_nm": 1.7, "colour_CIELAB": {"L*": 92, "a*": 0, "b*": 3, "C*": 3}, "sunlight_absorbed_by_an_opaque_piece_percent": 19, "daylight_through_a_10_nm_film_percent": 30, "width_of_hyperbolic_range_eV": 0.0, "absorption_of_a_small_sphere_in_water_um2_per_um3": {"400 to 700 nm": 17, "700 to 1350 nm": 2.3}, "mean_interband_ε2_from_800_to_2500_nm": 49}, "structure": {"cell": {"a": 5.184, "b": 9.223, "c": 9.28}, "sites": [["Ca", "2a", 0, 0, 0], ["Ag", "2a", 0, 0, 0.3463], ["Ag", "2a", 0, 0, 0.6502], ["Ag", "2b", 0, 0.5, 0.2805], ["Ag", "4d", 0, 0.2906, 0.5064], ["Ag", "4d", 0, 0.3484, 0.0017], ["Zn", "2b", 0, 0.5, 0.7285], ["Zn", "8e", 0.2502, 0.2529, 0.7542]], "relaxed_in": "r²SCAN", "starting_structure": "a calculated one from the Alexandria database"}, "ground_state": {"method": "r²SCAN", "program": "dft", "energy_above_hull_meV_per_atom": 2, "magnetic_order": "none"}, "notes_on_the_results": {"notes": ["The free electrons' plasma energy is 6.14 eV (5.9 along a, 6.3 along b and 6.2 along c). With the transitions between bands, the lowest plasmon lies at 7.80 eV, where the mean ε₁ rises through zero and ε₂, with the free electrons' part, is 1.7. By axis, the lowest plasmons are: 7.69 eV along a, 7.64 eV along b and 7.97 eV along c.", "Up to 8 eV, the mean ε₂ of the transitions between bands has a local peak of 5.0 at 4.6 eV. It is already over 1 at 0.3 eV, the lowest energy that is looked at, so no onset is given. A clear window, in which it stays under 1 just above the plasmon, is looked for only where the plasmon lies under 5 eV.", "At 633 nm, depending on the polarisation, it reflects 82% along a, 84% along b and 79% along c, a contrast of 5 points.", "Between 0.5 and 5 eV, a small sphere of it in water absorbs with its most prominent peak at 3.63 eV, where its cross-section for each volume is 116 μm² per μm³ and ε is −3.5 + 3.2i for the polarisation that absorbs most. The sphere's plasmon needs ε₁ near −3.5 and a small ε₂.", "From 7.64 eV to 7.96 eV, ε₁ is negative for one polarisation and positive for another. But to count as hyperbolic it has to be larger in size than ε₂ in both, and no such range is 0.05 eV wide. Within that stretch it comes nearest at 7.79 eV, where ε is 0.10 + 1.5i along a, 0.00 + 1.9i along b and −0.11 + 1.8i along c."]}, "run_times": {"this_property": ["r²SCAN single point with independent-particle optics (13 atoms, 320 k-points, 80-point k-mesh for the optics, 175 bands, k·p interpolation between the k-points): 2.2 min on 4 vCPUs (AMD EPYC)."]}}